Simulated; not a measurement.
{"formula": "Rb4AgBr5", "space_group": "I4", "property": "band gap", "method": {"name": "HSE06, without phonons or spin–orbit coupling, but for the values that name the coupling", "program": "dft"}, "values": {"band_gap_eV": 4.21, "gap_type": "direct", "valence_top_at": "Γ", "conduction_bottom_at": "Γ", "least_direct_gap_eV": 4.21, "band_gap_with_spin_orbit_eV": 4.18}, "structure": {"cell": {"a": 10.385, "c": 6.763}, "sites": [["Rb", "8c", 0.0904, 0.3004, 0], ["Ag", "2a", 0, 0, 0.4443], ["Br", "2a", 0, 0, 0.0336], ["Br", "8c", 0.0901, 0.2671, 0.5015]], "relaxed_in": "r²SCAN+rVV10", "starting_structure": "a calculated one from the Alexandria database"}, "ground_state": {"method": "r²SCAN+rVV10", "program": "dft", "energy_above_hull_meV_per_atom": 54, "band_gap_eV": 3.32, "magnetic_order": "none"}, "notes_on_the_results": {"notes": ["The gap with spin–orbit coupling is HSE06's, less the 0.03 eV that the coupling takes from the gap in r²SCAN on this structure."], "on_the_method": {"known_error": "In our tests on ten ionic halides to which it gave 4 to 6 eV, HSE06 was 1.1 to 2.6 eV narrower than the measured band gap."}}, "run_times": {"this_property": ["HSE06 single point with band energies (10 atoms, 3×3×3 k-mesh, bands at 4 k-points): 10 s on 16 vCPUs (AMD EPYC).", "r²SCAN single point, 2 runs (10 atoms): 14 s (108 k-points) and 19 s (32 k-points) on 4 vCPUs (Intel Xeon).", "r²SCAN single point with band energies, 2 runs (10 atoms, 32 k-points): 21 s (bands at 29 k-points) and 28 s (bands at 37 k-points) on 4 vCPUs (Intel Xeon).", "r²SCAN+SOC single point with band energies (10 atoms, 32 k-points, with a search for the band edges over many further k-points): 15 s on 16 vCPUs (AMD EPYC).", "Together these used 12 vCPU-minutes.", "Of these, the runs added for a study of the band edges with spin–orbit coupling (methods run: r²SCAN, r²SCAN+SOC) used 9.5 vCPU-minutes.", "A calculation may also rest on runs that weren't added for it."]}}